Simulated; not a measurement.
{"formula": "Sc3Pd12In", "space_group": "P4/mmm", "property": "optical response and colour of a metal", "method": {"name": "r²SCAN", "program": "dft", "known_error": "In our tests on 21 metals, its reflectance near 633 nm missed the measured one by 4 percentage points in the median, but by 19 to 28 in copper, TiN and AuAl₂, and in an earlier test by 38 in VN."}, "notes": ["The spectrum is that of independent particles, without local fields or spin–orbit coupling. The free electrons' damping isn't calculated, but taken as 0.1 eV. The transitions between bands are smeared by 0.1 eV, and their lifetimes, which would smooth peaks and dips, are left out.", "A reflectance is a flat surface's at normal incidence, and the colour is that of its mirror reflection in daylight. They and ε are means over polarisations. The film is free-standing and has that mean ε, and the sunlight is AM1.5G. The sphere is far smaller than the wavelength, and a value for a range is a mean over photon energy.", "The lowest plasmon is taken as the first energy at which ε₁ rises through zero with an ε₂ under 2, or under 5 if that zero is sharp. The strongest peak of energy loss can lie far higher. Over 8 eV ε₁ often grazes zero, so the plasmon can be many eV wide, and another zero could have counted. Its energy hasn't been tested against measurement."], "structure": {"cell": {"a": 3.978, "c": 15.944}, "sites": [["Sc", "1a", 0, 0, 0], ["Sc", "2g", 0, 0, 0.2496], ["Pd", "1c", 0.5, 0.5, 0], ["Pd", "1d", 0.5, 0.5, 0.5], ["Pd", "2h", 0.5, 0.5, 0.2484], ["Pd", "4i", 0, 0.5, 0.1241], ["Pd", "4i", 0, 0.5, 0.3728], ["In", "1b", 0, 0, 0.5]], "relaxed_in": "r²SCAN", "starting_structure": "a calculated one from the Alexandria database"}, "values": {"unscreened_plasma_energy_of_free_electrons_eV": 4.01, "least_unscreened_plasma_energy_over_polarisations_eV": 3.39, "polarisation_of_plasmon_and_onset": "across c", "lowest_plasmon_eV": 8.96, "interband_onset_eV": null, "reflectance_percent": {"450 nm": 67, "550 nm": 59, "633 nm": 52, "650 nm": 52}, "permittivity_at_633_nm": {"ε1": 15, "ε2": 25}, "interband_ε2": {"0.5 eV": 65, "0.75 eV": 22, "1 eV": 14, "1.25 eV": 13, "1.5 eV": 17, "2 eV": 26, "3 eV": 13, "5 eV": 6.9}, "colour_CIELAB": {"L*": 81, "a*": -3, "b*": -7, "C*": 7}, "sunlight_absorbed_by_an_opaque_piece_percent": 43, "daylight_through_a_10_nm_film_percent": 12, "width_of_hyperbolic_range_eV": 0.0, "absorption_of_a_small_sphere_in_water_um2_per_um3": {"400 to 700 nm": 10, "700 to 1350 nm": 5.8}, "mean_interband_ε2_from_800_to_2500_nm": 21}, "ground_state": {"method": "r²SCAN", "program": "dft", "energy_above_hull_meV_per_atom": 3, "magnetic_order": "none"}, "notes_on_the_results": {"notes": ["The free electrons' plasma energy is 4.01 eV (4.3 across c and 3.4 along c). The plasmon is given for light polarised across c, where the crystal conducts best. That polarisation's ε₁ first rises through zero at 1.11 eV, but with an ε₂ of 14 that is too damped to count as a plasmon. The lowest zero that is sharp, or has little loss, is the plasmon at 8.96 eV.", "Up to 8 eV, the mean ε₂ of the transitions between bands has local peaks of 36 at 2.4 eV and 14 at 4.0 eV. For light polarised across c, the ε₂ of the transitions between bands is already over 1 at 0.3 eV, the lowest energy that is looked at, so no onset is given. A clear window, in which it stays under 1 just above the plasmon, is looked for only where the plasmon lies under 5 eV.", "At 633 nm, depending on the polarisation, it reflects 51% across c and 55% along c, a contrast of 3 points by the unrounded values.", "Between 0.5 and 5 eV, a small sphere of it in water absorbs with its most prominent peak at 3.34 eV, where its cross-section for each volume is 35 μm² per μm³ and ε is −3.1 + 9.8i for the polarisation that absorbs most. By 5 eV that cross-section has risen further, to 77. The sphere's plasmon needs ε₁ near −3.5 and a small ε₂.", "From 3.57 eV to 3.70 eV, ε₁ is negative for one polarisation and positive for another. But to count as hyperbolic it has to be larger in size than ε₂ in both, and no such range is 0.05 eV wide. Within that stretch it comes nearest at 3.64 eV, where ε is 0.41 + 12i across c and −1.4 + 11i along c."]}, "run_times": {"this_property": ["r²SCAN single point with independent-particle optics (16 atoms, 256 k-points, 128-point k-mesh for the optics, 284 bands, k·p interpolation between the k-points): 10 min on 4 vCPUs (Intel Xeon)."]}}